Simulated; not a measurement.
{"formula": "PdAu3In3Sn3", "space_group": "P3m1", "property": "Mössbauer parameters", "of": {"nucleus": "119Sn"}, "method": {"name": "r²SCAN", "program": "dft", "known_error": "In our tests its isomer shifts missed 27 measured ones by 0.12 mm/s on average, and its splittings were typically a quarter off, and too large for tin(II)."}, "notes": ["The parameters are for atoms at rest. Velocities are for the γ ray of 23.87 keV. The splitting has the sign of eQVzz, for the excited level's tabulated quadrupole moment Q of −132 mb (Stone, IAEA, INDC(NDS)-0833, 2021). A site's number counts its element's sites in the structure's order.", "The isomer shift is against CaSnO₃ or SnO₂, from the density at the nucleus by a straight line that is fitted to the measured shifts of 27 sites. How well it ranks similar crystals hasn't been tested.", "Spin–orbit coupling is left out, which can move the gradients at and beside Au, In and Sn. In our tests it moved some heavy elements' by next to nothing, and Bi's in Bi₂Se₃ by over half."], "structure": {"cell": {"a": 4.46, "c": 13.313}, "sites": [["Pd", "1a", 0, 0, 0], ["Au", "1a", 0, 0, 0.2068], ["Au", "1b", "1/3", "2/3", 0.4998], ["Au", "1b", "1/3", "2/3", 0.7132], ["In", "1a", 0, 0, 0.421], ["In", "1b", "1/3", "2/3", 0.283], ["In", "1b", "1/3", "2/3", 0.9332], ["Sn", "1a", 0, 0, 0.7954], ["Sn", "1c", "2/3", "1/3", 0.0941], ["Sn", "1c", "2/3", "1/3", 0.603]], "relaxed_in": "r²SCAN", "starting_structure": "a calculated one, made by putting other elements into a structure from the Materials Project or the Crystallography Open Database and relaxing it with the learned potential PET-OMat"}, "values": {"sites": {"Sn1": {"isomer_shift_mm_per_s": 2.16, "quadrupole_splitting_mm_per_s": 0.7, "Vzz_1e21_V_per_m2": -8.43, "asymmetry": 0, "Vzz_axis": "along c (towards a neighbouring Pd)"}, "Sn2": {"isomer_shift_mm_per_s": 2.23, "quadrupole_splitting_mm_per_s": -0.87, "Vzz_1e21_V_per_m2": 10.5, "asymmetry": 0, "Vzz_axis": "along c"}, "Sn3": {"isomer_shift_mm_per_s": 2.44, "quadrupole_splitting_mm_per_s": -0.73, "Vzz_1e21_V_per_m2": 8.82, "asymmetry": 0, "Vzz_axis": "along c"}}, "mean_isomer_shift_mm_per_s": 2.28}, "ground_state": {"method": "r²SCAN", "program": "dft", "energy_above_hull_meV_per_atom": 17, "magnetic_order": "none"}, "notes_on_the_results": {"notes": ["By Löwdin's projections, Sn1's valence shell holds 1.51 s and 2.62 p electrons, of which the p orbital along the axis of Vzz holds 0.92 electrons, and the two across it 0.85 each on average; Sn2's valence shell holds 1.53 s and 2.57 p electrons, of which the p orbital along the axis of Vzz holds 0.75 electrons, and the two across it 0.91 each on average; Sn3's valence shell holds 1.67 s and 2.60 p electrons, of which the p orbital along the axis of Vzz holds 0.76 electrons, and the two across it 0.92 each on average. These counts move charge from anions to cations, so they compare only between sites with like neighbours, and to about 0.03 electron. In our tests an imbalance of under 0.2 electron followed the gradient poorly. In a few test crystals an s electron was worth about +3.6 mm/s of shift, and a p electron −0.4."]}, "run_times": {"this_property": ["r²SCAN single point with electric field gradients, 2 runs (10 atoms): 23 s (980 k-points) and 31 s (1,944 k-points) on 16 vCPUs (AMD EPYC).", "r²SCAN single point (10 atoms, 484 k-points): 51 s on 4 vCPUs (AMD EPYC).", "Together these used 18 vCPU-minutes."]}}